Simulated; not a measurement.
{"formula": "KScGe2O6", "space_group": "C2/c", "property": "band gap", "method": {"name": "HSE06, without phonons or spin–orbit coupling, but for the values that name the coupling", "program": "dft", "known_error": "In our tests on crystals other than halides to which it gave 4 to 6 eV, HSE06 missed 14 measured band gaps by 0.4 eV on average, nearly always too narrow, and 28 edges of absorption by as much, either way."}, "notes": ["Coordinates of k are in the reciprocal axes of the conventional cell."], "values": {"band_gap_eV": 5.61, "gap_type": "indirect", "valence_top_at": "zone-boundary point k = (1, 0, 0)", "conduction_bottom_at": "Γ", "least_direct_gap_eV": 5.69, "least_direct_gap_at": "Γ", "band_gap_with_spin_orbit_eV": 5.62}, "structure": {"cell": {"a": 10.275, "b": 9.45, "c": 5.618, "beta": 104.86}, "sites": [["K", "4e", 0, 0.1889, 0.25], ["Sc", "4e", 0, 0.6013, 0.25], ["Ge", "8f", 0.2163, 0.09, 0.7959], ["O", "8f", 0.1087, 0.4309, 0.1236], ["O", "8f", 0.1464, 0.2559, 0.728], ["O", "8f", 0.1492, 0.0128, 0.0259]], "relaxed_in": "r²SCAN", "starting_structure": "a calculated one from the Open Quantum Materials Database"}, "ground_state": {"method": "r²SCAN", "program": "dft", "energy_above_hull_meV_per_atom": 0, "band_gap_eV": 4.46, "magnetic_order": "none"}, "notes_on_the_results": {"notes": ["The gap with spin–orbit coupling is HSE06's, plus the 0.01 eV that the coupling adds to the gap in r²SCAN on this structure."]}, "run_times": {"this_property": ["HSE06 single point with band energies (20 atoms, 24 k-points, bands at 3 k-points): 16 s on 16 vCPUs (AMD EPYC).", "r²SCAN+SOC single point with band energies (20 atoms, 40 k-points, with a search for the band edges over many further k-points): 10 s on 16 vCPUs (AMD EPYC).", "Together these used 6.9 vCPU-minutes.", "Of these, the runs added for a study of the band edges with spin–orbit coupling (methods run: r²SCAN+SOC) used 2.7 vCPU-minutes.", "A calculation may also rest on runs that weren't added for it."]}}